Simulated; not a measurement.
{"material": "amorphous SiO₂/largely crystalline HfO₂ with an oxide layer of Tl, at 3.6×10¹⁴ cations/cm²", "family": "thinner and thicker dipole layers between amorphous silica and largely crystalline hafnia", "design": {"dopant": "Tl", "codopant": null, "share": 50, "cations": 4}, "added_cations_1e14_per_cm2": {"Tl": 3.63}, "method": "Learned potentials made this structure. NEP89 quenched the two films, and PET-MAD relaxed them, and then, with every mass set to 25 u, melted the middle of the stack at 5000 K, held it at 3200 K for 4.5 ps, cooled it to 1400 K in 9 ps and then to 100 K, and relaxed it. r²SCAN at 500 eV (PAW, Γ point, dipole correction) then relaxed it for up to 12 steps, towards 0.12 eV/Å. Atoms tagged 0 stayed where the potentials put them, and those tagged 2 moved as one body. The undoped stacks' and crystalline oxides' values were calculated beforehand in the DFT code, with the same PAW files. A threshold shift is the vacuum step of a blank, which is the same stack with a layer of HfO₂, less this stack's. The blank's layer has as many cations as this one. What HSE06 adds to the blank is taken from a blank with eight. No cell was tested for whether bonds still join the silica to the hafnia.", "check_against_measurements": "At this dose the method failed its check. With La, Al and Y, mean shifts from the blank were 0.165 V off, where predicting no shift gives 0.166, though the three came out in the measured order. From the stack with no layer, which wasn't the check's zero, they were 0.05 V off. The measured values were interpolated or scaled from other doses, and the other elements and quantities are unchecked at this one. No measured shift was compared for Tl.", "limits": "There is no silicon channel, gate metal or fixed charge, and the layer was put at the interface by hand. The potentials have no explicit long-range electrostatics. PET-MAD's energies favour large dipoles more than r²SCAN's do, so it probably exaggerates differences between layers. The slab's free faces can set its gap. The melt's height is fixed by an assumed volume for each oxide, which the added thickness mostly repeats.", "note": "This is one small glass. Its step scatters from glass to glass by 0.6 to 1.2 V, depending on the layer, so only the mean of many is a prediction. A state's shares are as the DFT code divides it among the atoms, and another division would give other shares.", "zero_of_the_shifts": "The blank only adds HfO₂ to HfO₂, which should shift nothing, yet its vacuum step lies 0.21 ± 0.05 V from that of the stack with no layer, for an unknown cause. So the zero of these shifts is unsure by about that much, and those from the blank were mostly more negative than the measured ones.", "threshold_shift_of_all_cells_V": {"mean": -0.675, "standard_error": 0.078, "cells": 127, "mean_from_the_stack_with_no_layer": -0.463}, "r2SCAN": {"vacuum_step_hafnia_less_silica_eV": -1.55, "slab_gap_eV": 3.625, "highest_filled_state_shares": {"O": 0.6, "Si": 0.02, "Hf": 0.02, "Tl": 0.36}, "lowest_empty_state_shares": {"O": 0.39, "Si": 0.0, "Hf": 0.6, "Tl": 0.0}, "threshold_shift_V": -0.53, "largest_force_left_eV_per_angstrom": 0.105, "dopants": {"Tl": {"effective_coordination_number": 3.52, "oxygen_bond_angstrom": 2.691, "share_of_its_oxygens_on_Si": 0.57, "share_of_its_oxygens_on_Hf": 0.71}}, "Si_O_Si_bridges": 44, "oxygens_on_one_Si": 8, "O_O_bonds": 0}, "structure_from_the_learned_potentials": {"cell_angstrom": [10.5, 10.5, 28.0], "elements": "O O O O O Si O Si O O O O Si O Si O Si O Si O O O O Si O Si Si Si O Si O O O Si O Si Si O Si Si O O Si O O Si O Si O O O O O O O Si Si O O O O Si O O O O O O Si O O Si O Hf O O O O Hf Hf O O Hf O O Hf O O Hf O Hf O O O O O Hf O Hf O O O O O O O Hf O O O Hf Hf Hf O O Hf O Hf Hf O O O Hf Hf Hf O O O O O O Hf Hf Hf O O Hf O O O O O O Hf O Tl O Tl Tl Tl", "tags": "000101110101011001100000000101101110000000101101110011000101111110111101122221211211221121212222121122221221211221121212221111222112111211111212111111", "positions_angstrom": [[1.98, 3.914, 7.97], [7.871, 2.614, 8.088], [5.545, 5.747, 6.592], [4.676, 8.03, 10.27], [4.013, 0.08, 6.011], [9.912, 0.608, 11.015], [3.546, 5.629, 9.828], [2.242, 5.797, 10.759], [9.98, 6.447, 5.21], [8.736, 1.648, 10.467], [4.756, 4.007, 8.359], [9.473, 9.614, 10.479], [0.583, 4.335, 8.699], [6.948, 9.26, 10.127], [3.375, 8.442, 11.157], [0.914, 9.46, 8.949], [7.845, 2.907, 6.472], [2.523, 5.026, 12.164], [1.927, 0.076, 9.544], [8.814, 4.104, 5.951], [8.344, 1.584, 5.637], [6.611, 7.559, 8.269], [1.002, 4.284, 5.556], [5.262, 9.753, 6.628], [1.362, 9.98, 6.435], [8.335, 0.04, 6.159], [10.143, 5.045, 6.05], [8.284, 8.566, 10.74], [5.351, 8.254, 6.004], [7.79, 5.789, 13.894], [9.944, 0.706, 12.604], [2.798, 0.661, 8.263], [8.355, 7.012, 10.212], [7.246, 8.648, 13.568], [2.538, 2.434, 12.844], [9.176, 7.733, 5.848], [5.084, 4.227, 6.79], [10.095, 8.07, 7.145], [2.203, 3.553, 6.382], [0.196, 9.522, 7.5], [6.27, 3.27, 6.222], [4.989, 9.603, 8.215], [3.443, 3.691, 12.427], [9.394, 0.018, 7.414], [8.276, 8.449, 12.346], [4.787, 4.602, 9.884], [2.123, 1.965, 6.077], [4.552, 9.363, 13.777], [6.009, 9.56, 13.029], [6.168, 5.36, 10.346], [6.756, 10.362, 6.499], [8.835, 9.25, 5.23], [3.699, 8.421, 12.741], [6.795, 7.122, 13.969], [10.26, 2.956, 8.872], [2.582, 0.539, 6.664], [6.294, 7.138, 6.721], [2.909, 9.901, 10.634], [7.734, 7.048, 6.04], [4.953, 8.756, 15.2], [8.448, 4.288, 10.076], [7.751, 5.582, 10.743], [8.14, 5.552, 12.316], [2.129, 7.393, 10.986], [0.873, 1.012, 10.357], [10.331, 5.324, 7.652], [4.412, 3.538, 11.086], [0.932, 5.141, 10.064], [8.756, 2.854, 9.404], [7.057, 4.412, 14.293], [3.7, 4.014, 5.973], [5.777, 8.606, 9.232], [3.364, 0.907, 16.681], [1.77, 7.329, 21.262], [5.267, 0.646, 22.79], [0.019, 0.959, 20.964], [5.266, 3.453, 22.728], [1.976, 2.326, 19.028], [8.77, 2.078, 21.258], [3.223, 8.952, 18.669], [9.8, 8.176, 16.792], [1.767, 0.646, 22.785], [3.418, 3.646, 18.736], [3.336, 7.832, 17.122], [5.271, 8.706, 22.736], [5.271, 7.33, 21.267], [4.332, 5.944, 15.477], [10.343, 0.327, 15.998], [3.52, 9.994, 22.362], [6.986, 0.425, 17.243], [0.021, 9.996, 22.36], [9.471, 5.115, 17.793], [3.519, 0.96, 20.97], [8.77, 5.893, 22.788], [5.265, 5.892, 22.79], [7.024, 8.738, 20.785], [1.227, 1.251, 17.107], [0.019, 6.212, 20.968], [8.648, 9.968, 16.496], [5.318, 7.697, 18.961], [1.768, 5.892, 22.783], [3.519, 6.213, 20.968], [1.766, 3.453, 22.723], [7.019, 6.214, 20.975], [7.133, 8.269, 17.044], [3.513, 3.482, 20.773], [0.017, 4.742, 22.352], [6.572, 5.685, 16.761], [0.019, 8.733, 20.782], [8.858, 9.948, 18.61], [0.223, 4.007, 18.712], [3.516, 4.743, 22.354], [5.268, 2.078, 21.261], [4.937, 10.182, 18.586], [8.916, 6.129, 15.005], [7.021, 9.996, 22.366], [5.089, 2.356, 19.12], [1.768, 2.078, 21.254], [6.756, 9.259, 18.764], [1.773, 8.704, 22.731], [8.768, 3.454, 22.726], [0.014, 3.484, 20.769], [3.47, 1.959, 14.746], [5.48, 4.351, 15.516], [10.413, 8.603, 18.689], [1.939, 4.896, 18.298], [7.018, 3.487, 20.775], [7.02, 0.963, 20.976], [8.771, 8.705, 22.74], [5.513, 2.129, 15.417], [1.502, 10.019, 18.275], [7.018, 4.743, 22.359], [8.454, 6.539, 16.968], [5.19, 7.353, 16.583], [8.807, 7.374, 19.142], [8.774, 0.647, 22.787], [5.202, 1.382, 17.357], [10.231, 2.387, 17.826], [4.311, 3.77, 13.82], [4.276, 3.523, 16.98], [1.7, 2.449, 15.541], [3.528, 8.736, 20.78], [1.692, 7.624, 19.228], [8.771, 7.332, 21.268], [8.06, 9.473, 14.67], [0.134, 2.979, 13.627], [3.736, 0.225, 13.893], [7.169, 1.805, 13.236], [0.4, 9.313, 13.794], [1.842, 6.191, 15.825]]}, "structure_after_r2SCAN": {"cell_angstrom": [10.5, 10.5, 28.0], "elements": "O O O O O Si O Si O O O O Si O Si O Si O Si O O O O Si O Si Si Si O Si O O O Si O Si Si O Si Si O O Si O O Si O Si O O O O O O O Si Si O O O O Si O O O O O O Si O O Si O Hf O O O O Hf Hf O O Hf O O Hf O O Hf O Hf O O O O O Hf O Hf O O O O O O O Hf O O O Hf Hf Hf O O Hf O Hf Hf O O O Hf Hf Hf O O O O O O Hf Hf Hf O O Hf O O O O O O Hf O Tl O Tl Tl Tl", "tags": "000101110101011001100000000101101110000000101101110011000101111110111101122221211211221121212222121122221221211221121212221111222112111211111212111111", "positions_angstrom": [[1.98, 3.914, 7.97], [7.871, 2.614, 8.088], [5.545, 5.747, 6.592], [4.673, 8.031, 10.272], [4.013, 0.08, 6.011], [9.89, 0.588, 11.024], [3.517, 5.644, 9.779], [2.206, 5.836, 10.698], [9.98, 6.447, 5.21], [8.725, 1.615, 10.444], [4.756, 4.007, 8.359], [9.479, 9.564, 10.544], [0.583, 4.335, 8.699], [6.953, 9.278, 10.096], [3.323, 8.441, 11.089], [0.914, 9.46, 8.949], [7.845, 2.907, 6.472], [2.475, 5.11, 12.127], [1.914, 0.089, 9.541], [8.814, 4.104, 5.951], [8.344, 1.584, 5.637], [6.611, 7.559, 8.269], [1.002, 4.284, 5.556], [5.262, 9.753, 6.628], [1.362, 9.98, 6.435], [8.335, 0.04, 6.159], [10.143, 5.045, 6.05], [8.246, 8.552, 10.759], [5.351, 8.254, 6.004], [7.534, 5.768, 13.903], [9.914, 0.718, 12.611], [2.798, 0.661, 8.263], [8.318, 6.988, 10.264], [7.0, 8.639, 13.517], [2.353, 2.465, 12.702], [9.176, 7.733, 5.848], [5.084, 4.227, 6.79], [10.095, 8.07, 7.145], [2.203, 3.553, 6.382], [0.196, 9.522, 7.5], [6.27, 3.27, 6.222], [4.989, 9.603, 8.215], [3.298, 3.716, 12.368], [9.394, 0.018, 7.414], [8.104, 8.474, 12.359], [4.746, 4.605, 9.874], [2.123, 1.965, 6.077], [4.306, 9.332, 13.718], [5.767, 9.559, 12.983], [6.129, 5.347, 10.339], [6.756, 10.362, 6.499], [8.835, 9.25, 5.23], [3.53, 8.338, 12.688], [6.547, 7.111, 13.892], [10.26, 2.956, 8.872], [2.582, 0.539, 6.664], [6.294, 7.138, 6.721], [2.922, 9.929, 10.612], [7.734, 7.048, 6.04], [4.656, 8.716, 15.146], [8.424, 4.262, 10.118], [7.7, 5.555, 10.769], [8.008, 5.522, 12.358], [2.067, 7.433, 10.822], [0.843, 1.0, 10.355], [10.331, 5.324, 7.652], [4.33, 3.557, 11.08], [0.896, 5.138, 10.057], [8.754, 2.845, 9.408], [6.744, 4.411, 14.268], [3.7, 4.014, 5.973], [5.771, 8.605, 9.228], [3.008, 0.909, 16.606], [1.34, 7.303, 21.229], [4.837, 0.62, 22.756], [-0.411, 0.933, 20.93], [4.836, 3.427, 22.694], [1.572, 2.298, 18.986], [8.34, 2.053, 21.224], [2.825, 8.929, 18.626], [9.418, 8.176, 16.788], [1.337, 0.62, 22.752], [3.033, 3.604, 18.709], [2.955, 7.838, 17.061], [4.841, 8.68, 22.702], [4.841, 7.304, 21.233], [3.981, 5.903, 15.478], [9.989, 0.275, 15.97], [3.09, 9.968, 22.328], [6.612, 0.422, 17.239], [-0.409, 9.97, 22.326], [9.044, 5.107, 17.888], [3.089, 0.934, 20.936], [8.34, 5.867, 22.754], [4.835, 5.866, 22.756], [6.594, 8.712, 20.751], [0.872, 1.247, 17.0], [-0.411, 6.186, 20.934], [8.272, 9.963, 16.482], [4.917, 7.672, 18.938], [1.338, 5.866, 22.75], [3.089, 6.187, 20.934], [1.336, 3.427, 22.689], [6.589, 6.188, 20.941], [6.754, 8.269, 17.026], [3.083, 3.456, 20.739], [-0.413, 4.716, 22.318], [6.223, 5.688, 16.74], [-0.411, 8.707, 20.748], [8.47, 9.959, 18.6], [-0.144, 3.976, 18.666], [3.086, 4.717, 22.32], [4.838, 2.052, 21.227], [4.539, 10.145, 18.524], [8.608, 6.097, 15.06], [6.591, 9.97, 22.332], [4.665, 2.29, 19.121], [1.338, 2.052, 21.22], [6.374, 9.25, 18.739], [1.343, 8.678, 22.698], [8.338, 3.428, 22.693], [-0.416, 3.458, 20.736], [3.168, 1.92, 14.635], [5.166, 4.335, 15.51], [10.033, 8.625, 18.663], [1.564, 4.842, 18.188], [6.588, 3.461, 20.741], [6.59, 0.938, 20.942], [8.341, 8.679, 22.706], [5.17, 2.099, 15.379], [1.119, 10.015, 18.22], [6.588, 4.717, 22.325], [8.084, 6.535, 17.002], [4.816, 7.338, 16.561], [8.381, 7.395, 19.115], [8.344, 0.621, 22.753], [4.825, 1.365, 17.327], [9.891, 2.436, 17.646], [4.068, 3.756, 13.807], [4.012, 3.507, 17.008], [1.368, 2.38, 15.386], [3.098, 8.71, 20.746], [1.282, 7.611, 19.19], [8.341, 7.306, 21.234], [7.74, 9.482, 14.652], [-0.078, 3.056, 13.44], [3.452, 0.175, 13.808], [6.888, 1.81, 13.24], [0.175, 9.281, 13.838], [1.482, 6.166, 15.726]]}, "run_times": ["melt and quench of 2 cells with the learned potential PET-MAD, 64 runs (150 atoms): 1,851 to 4,333 s each on 4 vCPUs (AMD EPYC, Intel Xeon).", "r²SCAN relaxation, 127 runs (150 atoms): 107 to 1,980 s each on 16 vCPUs (AMD EPYC, Intel Xeon).", "HSE06 single point, 4 runs (150 atoms): 478 to 861 s each on 16 vCPUs (AMD EPYC, Intel Xeon)."]}